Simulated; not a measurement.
{"formula": "Ag3ZrF7", "space_group": "Cm", "property": "Seebeck coefficient against doping and temperature", "of": {"carriers": "holes"}, "method": {"name": "Boltzmann equation at a constant relaxation time, on r²SCAN's bands with spin–orbit coupling", "program": "The DFT code and BoltzTraP2 26.3.1", "known_error": "In our only tests with gaps over 1 eV in r²SCAN, on three oxides and TiCoSb, whose gaps reach 2.2 eV, it fell short of all 14 measured coefficients, typically by a third."}, "notes": ["BoltzTraP2 interpolated the bands from 145 k-points that symmetry leaves distinct, and misses further points near the edges by about 1 meV.", "Each mass is that of one parabolic band with as many holes and the same conductivity or Seebeck coefficient.", "The values without an axis are for grains of all orientations side by side. In so low a symmetry the axes are the conductivity's principal ones, which are found anew at each doping and temperature.", "While one sign of carrier conducts, the coefficient depends on how the relaxation time changes with energy, and not on its length. The second set of values has scattering in proportion to the density of states, which in doped crystals missed measurements by more, nearly always falling short, and sometimes had the wrong sign.", "Doping only moves the Fermi level in the static crystal's bands, which is crude at 10²¹ per cm³. Phonon drag and polarons are left out, and whether the crystal can be so doped or so heated isn't calculated.", "The remaining notes are on the crystal's structure and ground state.", "r²SCAN puts Cu's and Ag's filled d levels too high, so such a compound's gap is typically 1 to 2 eV too narrow, and can close."], "caution": "Some of these results are doubtful; see the notes after them.", "structure": {"cell": {"a": 7.73, "b": 7.612, "c": 6.272, "beta": 119.99}, "sites": [["Ag", "2a", 0, 0, 0], ["Ag", "4b", 0.0103, 0.214, 0.6062], ["Zr", "2a", 0.5563, 0, 0.1073], ["F", "2a", 0.3392, 0, 0.2043], ["F", "2a", 0.6304, 0, 0.8292], ["F", "2a", 0.8697, 0, 0.2804], ["F", "4b", 0.1453, 0.2884, 0.338], ["F", "4b", 0.3651, 0.1892, 0.8626]], "relaxed_in": "r²SCAN", "starting_structure": "a calculated one from the Alexandria database"}, "values": {"net_doping_per_cm3": [1e+18, 1e+19, 1e+20, 1e+21], "seebeck_coefficient_microvolt_per_K": {"300 K": [798, 600, 402, 204], "600 K": [842, 643, 445, 245], "900 K": [868, 670, 472, 272]}, "seebeck_coefficient_with_scattering_by_density_of_states_microvolt_per_K": {"300 K": [754, 556, 358, 169], "600 K": [824, 625, 427, 229], "900 K": [847, 660, 462, 264]}, "seebeck_coefficient_by_axis_microvolt_per_K": {"best conducting": {"300 K": [798, 599, 401, 202], "600 K": [833, 634, 436, 235], "900 K": [855, 657, 458, 258]}, "second": {"300 K": [817, 618, 420, 226], "600 K": [888, 690, 492, 295], "900 K": [920, 722, 524, 326]}, "third": {"300 K": [788, 590, 392, 206], "600 K": [870, 672, 473, 277], "900 K": [906, 708, 510, 312]}}, "conductivity_over_relaxation_time_1e18_per_ohm_m_s": {"300 K": [0.002, 0.02, 0.19, 1.8], "600 K": [0.0011, 0.011, 0.11, 1.1], "900 K": [0.00076, 0.0076, 0.075, 0.72]}, "conductivity_over_relaxation_time_by_axis_1e18_per_ohm_m_s": {"best conducting": {"300 K": [0.005, 0.05, 0.49, 4.6], "600 K": [0.0028, 0.028, 0.27, 2.6], "900 K": [0.0018, 0.018, 0.18, 1.7]}, "second": {"300 K": [0.00045, 0.0045, 0.045, 0.42], "600 K": [0.00034, 0.0034, 0.034, 0.33], "900 K": [0.00029, 0.0029, 0.029, 0.28]}, "third": {"300 K": [0.00044, 0.0044, 0.043, 0.38], "600 K": [0.00028, 0.0028, 0.028, 0.26], "900 K": [0.00022, 0.0022, 0.022, 0.21]}}, "fermi_level_below_the_valence_band_top_eV": {"300 K": [-0.19, -0.13, -0.07, 0.0], "600 K": [-0.43, -0.31, -0.19, -0.07], "900 K": [-0.69, -0.51, -0.33, -0.15]}, "conductivity_mass_in_electron_masses": {"300 K": [14, 14, 15, 16], "600 K": [25, 25, 25, 27], "900 K": [37, 37, 37, 39]}, "seebeck_mass_in_electron_masses": {"300 K": [11, 11, 11, 10], "600 K": [7.4, 7.4, 7.4, 7.0], "900 K": [6.1, 6.1, 6.1, 5.8]}, "highest_power_factor_over_relaxation_time_1e10_W_per_m_K2_s": {"300 K": 7.5, "600 K": 6.3, "900 K": 5.3}, "doping_at_that_power_factor_per_cm3": {"300 K": 1e+21, "600 K": 1e+21, "900 K": 1e+21}, "seebeck_coefficient_at_that_power_factor_microvolt_per_K": {"300 K": 204, "600 K": 245, "900 K": 272}, "gap_of_these_bands_eV": 2.0}, "ground_state": {"method": "r²SCAN", "program": "dft", "energy_above_hull_meV_per_atom": 15, "magnetic_order": "none"}, "notes_on_the_results": {"notes": ["The holes are so heavy that they may hop rather than move in bands, which the calculation assumes.", "The bands have a gap of 2.00 eV, against a gap of 2.11 eV without spin–orbit coupling.", "Within 0.3 eV of their top, the valence bands have maxima at a point near k = (0.94, 0, −0.19) (one valley, in one spin–orbit branch), at the zone-boundary point k = (0, 1, 0) (one valley, in one spin–orbit branch, 0.02 eV lower), at the zone-boundary point k = (0.5, 0.5, −0.5) (2 valleys, in one spin–orbit branch, 0.07 eV lower), at a point near k = (0.1, 0.38, −0.49) (2 valleys, in one spin–orbit branch, 0.11 eV lower) and further off at other points. Here k is in the reciprocal axes of the conventional cell. Valleys with a barrier of under 15 meV between them count as one. Where the coupling parts the spins, a valley that is named for a point may lie beside it.", "At 900 K and light doping, the undoped crystal's own electrons and holes shrink the second set's values, which then hang on the gap.", "The highest power factor is sought among the dopings of 10¹⁷ to 10²¹ per cm³ that give the coefficient the carriers' own sign, and leave the Fermi level within 0.5 eV of the gap. At 300, 600 and 900 K it is still rising at one of those limits."]}, "run_times": {"this_property": ["r²SCAN+SOC single point with band energies, 3 runs (11 atoms, 60 k-points): from 8 s (bands at 25 k-points) to 23 s (bands at 86 k-points) on 16 vCPUs (AMD EPYC), summing to 49 s.", "BoltzTraP2, band interpolation and Boltzmann transport (11 atoms, 24 bands, 145 irreducible k-points): 10 s on 4 vCPUs (AMD EPYC).", "BoltzTraP2, band interpolation and search for valleys (11 atoms, 24 bands, 145 irreducible k-points): 3 s on 4 vCPUs (AMD EPYC).", "Together these used 14 vCPU-minutes."]}}